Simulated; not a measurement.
{"formula": "TlSbS2", "space_group": "P-1", "property": "the electronic and static permittivities, Born charges and optical vibrations at Γ", "method": {"name": "a repeat of the dielectric response, starting from the crystal as relaxed in r²SCAN+rVV10", "program": "VASP 6.6.1", "the_first_calculation_was_run_in": "r²SCAN+rVV10", "as_run": ["The repeat took the electronic permittivity from our DFT code, so it doesn't test that."], "by_quantity": ["static permittivity: r²SCAN+rVV10; with our DFT code's ε∞"], "the_first_calculation_in_general": "Perturbation theory gives the electronic permittivity and Born charges, without dispersion corrections. Where it can't take the ground state's functional, the crystal is relaxed in another. Harmonic vibrations give the ions' part. Against measurements, r²SCAN's electronic permittivity was typically 5% off (HSE06's 2%), at worst 31% high or 66% low, and the top frequency 3%. Across 120 crystals, r²SCAN's static permittivity was typically 4% off below 20, and 21% above. Our DFT code gives the electrons' response and force constants. A repeat uses VASP. Our own scripts take slopes where VASP gives only forces or Berry phases, impose symmetry and sum rules, find the modes, and apply Gonze and Lee's formulas."}, "notes": ["The repeat took the electronic permittivity from our DFT code, so it doesn't test that."], "structure": {"cell": {"a": 6.15, "b": 6.319, "c": 11.766, "alpha": 101.36, "beta": 97.53, "gamma": 103.95}, "sites": [["Tl", "2i", 0.0602, 0.3082, 0.1609], ["Tl", "2i", 0.3994, 0.7167, 0.5844], ["Sb", "2i", 0.0943, 0.2168, 0.6552], ["Sb", "2i", 0.4692, 0.7853, 0.0939], ["S", "2i", 0.0877, 0.1822, 0.4057], ["S", "2i", 0.1261, 0.2131, 0.8805], ["S", "2i", 0.4866, 0.8128, 0.8612], ["S", "2i", 0.5, 0.7797, 0.3255]], "relaxed_in": "r²SCAN+rVV10", "starting_structure": "a measured one from the Crystallography Open Database"}, "values": {"static_permittivity": "43.8 (with our DFT code's ε∞)", "lowest_optical_vibration_at_Γ_in_cm⁻¹": 30, "highest_vibration_at_Γ_without_the_longitudinal_shift_in_cm⁻¹": 336, "highest_vibration_at_Γ_with_the_longitudinal_shift_in_cm⁻¹": 350}, "notes_on_the_results": {"notes": ["The electronic permittivity wasn't repeated. The second code's run in finite fields stopped before its end.", "VASP calculated the Born charges from Berry phases, and the vibrations at Γ from displacements, in r²SCAN+rVV10, for the crystal as our DFT code relaxed it.", "Born charges in e, as means over directions, with their range over an element's sites: Tl +2.22 to +2.23, Sb +3.35 to +3.54, S −2.97 to −2.73.", "Optical vibrations at Γ, without the longitudinal shift, run from 30 to 336 cm⁻¹, and number 45. The lowest one's kinetic energy is 62% Tl, 27% Sb and 12% S, and the highest one's 81% S and 19% Sb. With our DFT code's electronic permittivity, the highest frequency with the field of a long polar wave is 350 cm⁻¹.", "With our DFT code's electronic part, whose mean is 9.21, they give a static permittivity of principal values of 13.9, 18.0 and 99.6, with a mean of 43.8."]}, "run_times": {"this_calculation": ["VASP, r²SCAN+rVV10 finite-field permittivity and Born charges with their ground state, unfinished (16 atoms, 75 k-points): 9.4 min on 32 vCPUs (Intel Xeon).", "VASP, r²SCAN+rVV10 single point with Berry-phase polarisation, 49 runs (16 atoms, 75 k-points): 8.4 to 30 min each on 16 vCPUs, summing to 11 h.", "VASP, r²SCAN+rVV10 forces in one displaced cell for Γ phonons, 48 runs (16 atoms, 40 k-points): 4.7 to 10 min each on 16 vCPUs, summing to 6.0 h.", "Together these used 274 vCPU-hours."]}}